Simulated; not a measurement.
{"formula": "YMgCu4", "space_group": "F-43m", "property": "dilute substitutional solute", "of": {"solute": "Si"}, "method": {"name": "r²SCAN supercell, relaxed in a fixed cell and corrected for its strain", "program": "dft", "known_error": "In pure non-magnetic metals, plain r²SCAN missed 22 measured heats of solution by 0.13 eV on average and up to 0.5, 32 changes of volume by 0.6 Å³ and up to 3.8, with transition metals' the worst, and 18 bindings with a vacancy by 0.07 eV and up to 0.2, and all three heats at saturation were 0.3 to 0.7 eV too high; no compound was checked."}, "notes": ["One atom of Si took the place of one of Cu or Mg or Y in a supercell of 48 atoms that repeats every 10.1 Å, and the atoms were relaxed in the fixed cell. Each of three unlike sites was calculated."], "structure": {"cell": {"a": 7.169}, "sites": [["Y", "4a", 0, 0, 0], ["Mg", "4c", 0.25, 0.25, 0.25], ["Cu", "16e", 0.6236, 0.6236, 0.6236]], "relaxed_in": "r²SCAN", "starting_structure": "a calculated one from the Materials Project"}, "values": {"replaces": "Cu", "heat_of_solution_from_its_element_eV": -0.95, "chemical_potential_of_the_replaced_atom_for_that_heat_from_its_element_eV": -0.24, "heat_of_solution_at_saturation_eV": 0.53, "change_of_volume_Å3_per_solute_atom": 0.1}, "ground_state": {"method": "r²SCAN", "program": "dft", "energy_above_hull_meV_per_atom": 0, "magnetic_order": "none"}, "notes_on_the_results": {"notes": ["Its heat of solution on Cu is −0.95 eV, counted from Si (space group Fd-3m), so dissolving it gives off heat. That is for the growth of the host that favours the solute most, with a chemical potential, counted from the element at 0 K, of −0.24 eV for Cu, in equilibrium with solid Y₂MgCu₂ from the Materials Project and solid Y₅Mg₁₃Cu₅ from the Materials Project. The heat would be −0.08 eV on Mg and 1.01 eV on Y, in the growth that favours each. So those differences needn't be site preferences. The Si prefers the site of Cu to that of Mg by 1.13 eV where the host is grown poorest in Cu, the site of Cu to that of Mg by 0.77 eV where it is poorest in Mg, and the site of Cu to that of Mg by 0.86 eV where it is poorest in Y. At saturation the heat on Cu is 0.53 eV, with chemical potentials, counted from the elements at 0 K, of −1.34 eV for Si and −0.10 eV for Cu, in equilibrium with solid MgCu₂ from the Materials Project and solid YCuSi from the Materials Project. The higher the heat at saturation, the less dissolves.", "With the Si on Cu, relaxing moves the nearest atoms: 6 Cu by 0.02 Å inwards; 3 Mg by 0.01 Å inwards; 3 Y by 0.07 Å outwards. The Si ends 0.02 Å off the site, and as nearest neighbours has 6 Cu at 2.51 Å, 3 Mg at 2.97 Å and 3 Y at 3.04 Å. By the cell's stress and the host's bulk modulus, each atom of Si would hardly change the crystal's volume, by 0.1 Å³. This state has no moments, and no run started with one on the solute.", "On Mg the Si would change the volume by −5.7 Å³, and has 12 Cu at 2.99 Å and 4 Y at 3.06 Å. On Y it would change the volume by −12.0 Å³, and has 4 Mg at 2.88 Å and 12 Cu at 2.93 Å.", "No site between the atoms was calculated. Each cell was relaxed again after the Si had been pushed 0.3 Å off its place, so that no symmetry could hold it. That gained no more than 0.02 eV. A lower form may still have been missed. Zero-point motion and the entropy of vibrations are left out."]}, "run_times": {"this_property": ["Choice of a supercell: 3 s on 16 vCPUs (AMD EPYC).", "r²SCAN single point, 3 runs (6 atoms, 12×12×12 k-mesh): 17 to 19 s each on 4 vCPUs (Intel Xeon), summing to 53 s.", "r²SCAN single point, 8 runs (48 atoms): from 33 s (3×3×3 k-mesh, spin-polarised) to 7.6 min (6×6×6 k-mesh) on 16 vCPUs (Intel Xeon), summing to 21 min.", "r²SCAN relaxation in a fixed cell, 10 runs (48 atoms, 3×3×3 k-mesh): from 19 s (5 steps) to 2.6 min (4 steps) on 16 vCPUs (Intel Xeon), summing to 10 min.", "Together these used 8.5 vCPU-hours.", "Its runs, timed or not, include those on the perfect crystal, but not any shared ones behind its elements' energies and its competing phases."]}}